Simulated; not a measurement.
{"formula": "Ag2PdO2", "space_group": "Immm", "property": "the band gap as a Kohn–Sham gap plus an explicit derivative discontinuity", "method": {"name": "the GLLB-SC potential, starting from the crystal as relaxed in r²SCAN", "program": "GPAW 26.7.0", "run_in": "GLLB-SC", "in_general": "Kuisma and colleagues' potential (2010) models exact exchange, and jumps when an electron is added. It runs self-consistently on the ground state's structure, in any antiferromagnetic order, without spin–orbit coupling. Against measured gaps (Tran and Blaha's list, 2017), at measured cells, ours err by 0.35 eV without bias for 29 common s–p semiconductors. They average 0.8 eV too high for 19 wide-gap insulators, and 0.9 too low for four copper(I) compounds. GPAW gives the levels and the discontinuity, and our own scripts find the band edges. Any check in JDFTx uses pseudopotentials from an atomic solver of our own, since it can't read GPAW's files."}, "values": {"band_gap_in_GLLB-SC_in_eV": 0.47, "excess_of_the_least_direct_gap_over_the_band_gap_in_GLLB-SC_in_eV": 0.82}, "structure": {"cell": {"a": 3.01, "b": 4.554, "c": 9.938}, "sites": [["Ag", "4i", 0, 0, 0.3576], ["Pd", "2a", 0, 0, 0], ["O", "4j", 0.5, 0, 0.1392]], "relaxed_in": "r²SCAN", "starting_structure": "a measured one from the Crystallography Open Database"}, "notes_on_the_results": {"notes": ["Band gap in GLLB-SC, by GPAW, on the structure that r²SCAN gave: 0.47 eV, indirect, from the zone-boundary point k = (0.5, 0.5, 0.5) to Γ. The least direct gap is 1.29 eV, at Γ. Here k is in the reciprocal axes of the conventional cell.", "The Kohn–Sham levels lie 0.33 eV apart, and the derivative discontinuity raises the empty ones by 0.14 eV.", "Band gap in r²SCAN itself, by our DFT code in the ground state: 0.26 eV, indirect, from the zone-boundary point k = (0.5, 0.5, 0.5) to Γ."]}, "run_times": {"this_calculation": ["GPAW, GLLB-SC ground state and band-edge search (5 atoms, 320 k-points): 2.9 min on 16 vCPUs (AMD EPYC)."]}}